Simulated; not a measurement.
{"formula": "LiScO2", "space_group": "I4_1/amd", "property": "lattice thermal conductivity", "of": {"temperature_K": 600}, "method": {"name": "the phonons' Boltzmann equation with three-phonon, four-phonon and isotope scattering, and wave-like tunnelling between branches, on forces from r²SCAN", "program": "The DFT code, phono3py 4.13 and FourPhonon 1.3, with our own scripts for the force constants", "known_error": "In our tests near 300 K, some in PBEsol, crystals that were too anharmonic for this method or had imaginary modes came out at 0.3 to 4 times the measured value."}, "notes": ["The crystal is taken as perfectly ordered, and any mixing of its elements on one kind of site, as in a solid solution, would usually lower the conductivity, and greatly if their masses differ widely.", "Wavevectors q are in the reciprocal axes of the conventional cell.", "The remaining notes are on the crystal's structure and ground state.", "The gap in r²SCAN is typically 20 to 30% too narrow, by our tests."], "caution": "Some of these results are doubtful; see the notes after them.", "values": {"conductivity_W_per_m_K": null}, "structure": {"origin_choice": 2, "cell": {"a": 4.18, "c": 9.277}, "sites": [["Li", "4a", 0, 0.75, 0.125], ["Sc", "4b", 0, 0.25, 0.375], ["O", "8e", 0, 0.25, 0.1461]], "relaxed_in": "r²SCAN", "starting_structure": "a calculated one from the Materials Project"}, "ground_state": {"method": "r²SCAN", "program": "dft", "energy_above_hull_meV_per_atom": 0, "magnetic_order": "none"}, "notes_on_the_results": {"notes": ["The conductivity isn't settled, since at 600 K the calculated widths of its phonons are on average 16.3% of their frequencies, counting none as over 100%, and we trust this perturbation theory only up to 8%. Without four-phonon scattering, whose calculated rates are unsure once they are so high, the mean width would be 5.2%. The fitted force constants give no imaginary phonon.", "The solution itself came to 2.93 W/(m K), as a mean over directions. That and the figures below may be far off, and count as no values. In our tests, crystals that were too anharmonic mostly came out at 0.4 to 0.9 times their measured conductivities, but CuI at 4 times. The force constants were fitted to the forces in 90 randomly displaced supercells, with Born charges found by perturbation theory with r²SCAN.", "By direction, the solution came to 2.90 W/(m K) in the plane of a and b, and 2.99 along c.", "The heat capacity is 3.81 MJ/(m³ K). In displacements as large as classical thermal motion's, the cubic forces are 19% of the harmonic ones. The strongest bonds set that figure, which says little of a loosely held atom. Over all the modes, most of which carry little heat, the phonons' widths are on average 16.3% of their frequencies, and would be 5.2% without four-phonon scattering. Four-phonon collisions make 37% of the scattering of those that carry the heat.", "Half of the heat is carried by phonons below 88 cm⁻¹, and nine tenths below 458, in a spectrum that reaches 765. Half is carried by free paths of over 14 nm, in modes that hold 0.27% of the heat capacity. Half is carried by phonons that are faster than 5.0 km/s, and half by those that live longer than 3.3 ps. These medians follow whichever modes still carry the heat, so more scattering can raise them.", "By frequency, in steps of 100 cm⁻¹ from zero, the shares of the heat are 56, 12, 12, 5, 9 and 2%, with 3% above 600. By branch, counted from the lowest at each wavevector, the first 6 carry 18, 40, 10, 2, 5 and 3%, and the other 18 together 23%.", "These are the 8 modes with the largest shares of the heat on this mesh of 1,210 wavevectors, each with its number of equivalent wavevectors, its frequency, speed and lifetime, and their joint share: branch 2 at q = (1/11, 0, 0), ×4, 42 cm⁻¹, 5.7 km/s, 20 ps, 10.0%; branch 2 at q = (0, 0, 1/5), ×2, 40 cm⁻¹, 5.4 km/s, 26 ps, 5.8%; branch 1 at q = (0, 0, 1/5), ×2, 40 cm⁻¹, 5.4 km/s, 26 ps, 5.8%; branch 1 at q = (1/11, 0, 0), ×4, 38 cm⁻¹, 5.2 km/s, 9.8 ps, 4.2%; branch 2 at q = (1/11, 0, 1/5), ×8, 58 cm⁻¹, 5.5 km/s, 5.0 ps, 4.0%; branch 2 at q = (2/11, 0, 1/5), ×8, 91 cm⁻¹, 5.2 km/s, 6.8 ps, 3.9%; branch 2 at q = (1/11, 1/11, 0), ×4, 54 cm⁻¹, 5.2 km/s, 9.4 ps, 3.4%; branch 2 at q = (2/11, 0, 0), ×4, 82 cm⁻¹, 5.3 km/s, 11 ps, 3.2%. The modes nearest Γ also stand for the longer waves that the mesh misses, so their shares, and those of the lowest frequencies, depend on the mesh. The four-phonon rates are sampled at random, so the lifetime and share of a mode that is scattered mostly that way can be far off.", "It would be 98% higher without four-phonon scattering, the same with one isotope of each element, and 1% higher by relaxation times. The rise without four-phonon scattering is more than those collisions' share suggests, partly since it rests on modes with little other scattering, which are sampled coarsely. Tunnelling between modes gives 32% of it, or 0.93 W/(m K), which is left out of the shares of the heat above. Our own correction for the longest sound waves, which phono3py's mesh samples poorly, gives 11% of the conductivity. In grains of 100 nm, whose walls scatter every phonon, it is 2.46 W/(m K), or 84% as much. That includes 0.93 W/(m K) of tunnelling, which was calculated again with the walls' scattering added to the modes' widths. Of the heat in those grains, tunnelling aside, half is carried below 122 cm⁻¹ and nine tenths below 475, and the lowest three branches carry 57%. With tunnelling, the conductivity within such a grain is 2.49 W/(m K) along a, 2.49 along b and 2.40 along c. Tunnelling isn't calculated again for the mean values without four-phonon scattering and with one isotope of each element, but is held at 0.93 W/(m K).", "By the fitted force constants, the lowest optical mode at Γ is 150 cm⁻¹, moving the atoms mostly along c, with 85% of its kinetic energy on Li and 15% on O; and the lowest mode of the waves that double the cell, at q = (1/2, 0, 1/2), is 110 cm⁻¹, moving the atoms mostly along c, with 40% of its kinetic energy on Sc, 37% on Li and 23% on O. A mode can be low because its atoms are heavy, so these shares needn't show which atom is held most loosely.", "At 600 K its phonons are strongly damped. Heat then also shifts their frequencies, which is left out, and can change the value by a third or more.", "A separate calculation of its harmonic spectrum, by frozen waves, found no imaginary mode at its own wavevectors.", "The remaining notes are on the crystal's structure and ground state.", "Learned potentials relaxed some other structures of this formula and put them higher, and DFT didn't calculate them, so one may still be lower."]}, "run_times": {"this_property": ["Drawing of randomly displaced supercells: 1 s on 4 vCPUs (AMD EPYC).", "r²SCAN single point, 94 runs: from 4 s (24 atoms, 12 k-points) to 56 s (40 atoms, 9 k-points) on 4 vCPUs, summing to 17 min.", "r²SCAN DFPT permittivity and Born charges with their ground state (8 atoms, 128 k-points, further k-points of its own for the field's response): 12 s on 4 vCPUs (Intel Xeon Platinum 8259CL).", "phono3py and FourPhonon, phonon Boltzmann transport with three-phonon scattering and randomly sampled four-phonon processes, after a fit of force constants to given forces (8 atoms, 1,210 three-phonon q-points): 2.6 min on 16 vCPUs (AMD EPYC).", "Together these used 1.9 vCPU-hours."]}}